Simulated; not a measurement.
{"formula": "CaAlPO", "space_group": "Pmc2_1", "property": "second-order optical susceptibility", "method": {"name": "r²SCAN perturbation theory to third order, for the electrons at low frequency with the ions held", "program": "The DFT code, with our own scripts for the figures over directions", "known_error": "In our tests on 17 crystals with gaps over 1.5 eV in r²SCAN, a main entry was typically 15% from the one measured with infrared light and at worst 3 times it, in NaNO₂, and small entries were far rougher."}, "notes": ["The response has local fields but no excitons, and keeps r²SCAN's own gap, which is about 2.5 eV on its k-mesh, though a mesh can miss the band edges.", "d is half of χ⁽²⁾, in Voigt's notation with x, y and z along a, b and c. Symmetry, and Kleinman's at low frequency, gives the entries that aren't listed, and all change sign in the inverted crystal.", "A powder's d is Kurtz and Perry's root mean square over orientations, which ignores phase matching. The largest d is a size, without its sign.", "The remaining notes are on the crystal's structure and ground state.", "The gap in r²SCAN is typically 20 to 30% too narrow, by our tests."], "caution": "The crystal's structure or ground state is in some doubt; see the notes after the results.", "structure": {"cell": {"a": 3.979, "b": 6.786, "c": 5.634}, "sites": [["Ca", "2a", 0, 0.2122, 0], ["Al", "2b", 0.5, 0.3822, 0.4027], ["P", "2a", 0, 0.2164, 0.5012], ["O", "2b", 0.5, 0.3919, 0.0744]], "relaxed_in": "r²SCAN", "starting_structure": "a calculated one from the Open Quantum Materials Database"}, "values": {"powder_d_pm_per_V": 1.55, "largest_d_with_pump_and_harmonic_polarised_alike_pm_per_V": 3.07, "light_polarised_for_that_d": "along c", "d_pm_per_V": {"d33": -3.07, "d32": 1.51, "d31": 1.13}, "refractive_indices_for_light_polarised": {"along a": 2.314, "along b": 2.184, "along c": 2.193}, "miller_ratio_pm_per_V": 0.025}, "ground_state": {"method": "r²SCAN", "program": "dft", "energy_above_hull_meV_per_atom": 69, "magnetic_order": "none"}, "notes_on_the_results": {"notes": ["Miller's ratio is the powder's d over the cube of the mean linear susceptibility. The run bounds its own numerical error at 0.02 pm/V in an entry of d.", "The remaining notes are on the crystal's structure and ground state.", "In a separate calculation of its elastic constants at 0 K, a strain lowered the structure's energy, so it came out mechanically unstable. These values are for it undistorted."]}, "run_times": {"this_property": ["r²SCAN DFPT Raman tensors and χ⁽²⁾ with their ground state (8 atoms, 96 k-points, 270-point k-mesh for the density and further k-points of its own for the field's response): 74 s on 16 vCPUs (Intel Xeon)."]}}